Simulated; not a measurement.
{"formula": "CmHCl2", "space_group": "R3m", "property": "refractive index and optical absorption", "method": {"name": "r²SCAN+rVV10 by independent particles, moved to HSE06's gap, without excitons, local fields, phonons or spin–orbit coupling", "program": "dft", "known_error": "We have no test on magnets, and in our tests on 54 other crystals with direct gaps over 1.2 eV, it missed the refractive index measured below the gap by 3% on average."}, "notes": ["In a magnet one shift for all transitions is crude, and those within an ion's own shell, which colour many such crystals, are missing. Local fields would lower the index and the absorption most for light polarised perpendicular to its layers. In our tests on four layered semiconductors, that index less the one within the layers was 0.2 to 0.6 too high, so a large birefringence may be half the real one, and a small one many times too small or of the wrong sign. If p, d or f levels of Cm form a band edge, spin–orbit coupling mixes them, which can brighten a weak or forbidden transition, though not one that parity forbids, and can shrink the spread between polarisations. r²SCAN+rVV10 misplaces the f levels of Cm, so the transitions from or to them are unreliable.", "Spin–orbit coupling, which is left out, narrows the band gap by an estimated 0.43 eV, and may move the onsets by as much.", "The onsets share the error of HSE06's gap. We have no test on such magnets, and in our tests on four magnetic dioxides of actinides HSE06 missed the measured gap by 0.3 eV on average.", "The remaining notes are on the crystal's structure and ground state.", "Nearly all the compounds of Cm from which the hull is built are copies of like elements' compounds, so a missing competing phase is likelier than usual.", "The gap of a halide in r²SCAN+rVV10 is typically 25 to 35% too narrow, by our tests.", "With spin–orbit coupling a gap in r²SCAN+rVV10 is usually too narrow, so it needn't be nearer the real one than the gap without.", "r²SCAN+rVV10 can choose the wrong magnetic order, or give one to a crystal that really has none."], "caution": "Some of these results are doubtful; see the notes after them.", "structure": {"cell": {"a": 3.836, "c": 19.445}, "sites": [["Cm", "3a", 0, 0, 0], ["H", "3a", 0, 0, 0.3334], ["Cl", "3a", 0, 0, 0.5752], ["Cl", "3a", 0, 0, 0.7581]], "relaxed_in": "r²SCAN+rVV10", "starting_structure": "a guess, made by putting other elements into another crystal's structure, with its cell estimated from like compounds, by learned potentials and a fit to DFT's volumes"}, "values": {"refractive_index_at_long_wavelengths": 1.97, "electronic_permittivity": 3.87, "refractive_index_at_589_nm": 2.01, "refractive_index_at_589_nm_by_polarisation": {"across c": 2.05, "along c": 1.91}, "birefringence_at_long_wavelengths": 0.122, "birefringence_at_589_nm": 0.135, "abbe_number": 36, "onset_of_direct_absorption_at_1_per_μm_eV": 5.01, "onset_above_band_gap_eV": 0.03, "onset_of_direct_absorption_at_10_per_μm_eV": 5.08, "direct_absorption_at_589_nm_per_μm": 0, "efficiency_of_an_ideal_solar_cell_0.5_μm_thick_by_direct_absorption_percent": 0.0}, "ground_state": {"method": "r²SCAN+rVV10", "program": "dft", "energy_above_hull_meV_per_atom": 0, "magnetic_order": "antiferromagnetic"}, "notes_on_the_results": {"notes": ["Every transition is moved up by 1.47 eV, which makes the least direct gap 4.98 eV, as in HSE06. That is also its band gap.", "The transition across r²SCAN+rVV10's least direct gap is weak: its Kane energy 2|p|²/m is 0.05 eV, as a mean over polarisations (0.08 across c and 0.00 along c). The first transition at that point whose mean Kane energy is 1 eV or more lies 1.23 eV higher. But absorption is strong just above that gap, so the transition across the least direct gap doesn't describe the edge.", "Some polarisation reaches 1 per μm at 4.98 eV, and at 5.20 eV all of them do, a spread of 0.22 eV. By axis, it is first reached at 5.00 eV across c and 5.20 eV along c.", "Up to 12 eV, the mean ε₂, smoothed by 0.1 eV, has peaks of 1.7 at 5.7 eV, 3.1 at 6.5 eV, 5.7 at 8.5 eV and 6.1 at 10.1 eV.", "The order of its spins splits polarisations that the given structure makes alike, so the spread of the onsets is unsure, and the birefringence may owe something to that order."]}, "run_times": {"this_property": ["HSE06 single point with band energies (8 atoms, 36 k-points, bands at 5 k-points, spin-polarised): 2.2 min on 16 vCPUs (Intel Xeon).", "r²SCAN+rVV10 single point with independent-particle optics, 2 runs (8 atoms, 256 k-points, spin-polarised): 53 s (1 k-point for the optics, 42 empty bands) and 3.7 min (57 empty bands, k·p interpolation between the k-points) on 16 vCPUs (Intel Xeon).", "Together these used 1.8 vCPU-hours."]}}